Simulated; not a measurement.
{"series": "Core levels after adsorption of RuO4 on metals with adsorbed O", "what_changes": "the metal, with its usual cover of O", "about": "These values are gathered from the members' own records, and the series may have further members that aren't given here. A pair of members is compared in the methods that have both. The methods disagree on it if two put it in opposite orders, each by more than any stated margin, and it's otherwise too close to tell if one is within that margin. Signs are counted likewise. A percentage is null where the mean size is within the margin. Agreement between methods doesn't show that they're right.", "quantities": [{"quantity": "Ru 3d5/2 binding energy from the Fermi level, in eV", "methods_and_checks": ["Plane-wave PAW DFT in VASP 6.6.1, as the difference of total energies with and without a core hole, corrected on a surface for the hole's periodic images. Each functional takes the same structure, which r²SCAN+rVV10 in our DFT code relaxed, mostly from a learned potential's proposal. Each element's binding energies are tied to one measured line, so the functionals' agreement on their size shows little, and it's their changes between members that test them. The runs have a frozen core, and on our test molecules r²SCAN's 2p shifts of Al, Si, P and S were on average 6 to 7% larger than all-electron PySCF's, by up to 0.6 eV, and some metals' were off by as large a share or more. A small shift whose initial- and final-state parts nearly cancel can be off by a larger one. A member with unlike atoms of an element gives the sort that its note names. Unless the quantity names an element, that atom can be of another element from one member to the next, as the one that binds comes first. Outside metals each face has its own zero, its vacuum level, so a change of binding energy between faces includes that of their potentials, and spectra wouldn't show it as it stands. Members can differ in their site and coverage, and their own records have the known errors."], "members": [{"member": "Mo(110), with half a layer of O in threefold hollows (2×1)", "note": "3d5/2 of Ru in RuO4, bonded to 4 O; its own record has a doubt; its sort is unchecked against measurements", "r²SCAN": 281.36, "RPBE": 281.05, "PBEsol": 281.01}, {"member": "Ru(0001), with a quarter layer of O in hcp hollows (2×2)", "note": "3d5/2 of Ru in RuO4, bonded to 4 O; its own record has a doubt; its sort is unchecked against measurements", "r²SCAN": 281.41, "RPBE": 281.18, "PBEsol": 281.14}, {"member": "Ir(111), with a quarter layer of O in fcc hollows (2×2)", "note": "3d5/2 of Ru in RuO4, bonded to 4 O; its sort is unchecked against measurements", "r²SCAN": 282.45, "RPBE": 282.26, "PBEsol": 282.23}], "agreement": {"margin": 0.1, "all methods": {"on_each_member's_sign": {"agree": 3, "disagree": 0}, "on_each_pair's_order": {"agree": 2, "disagree": 0, "too_close_to_tell": 1}}, "RPBE against r²SCAN": {"on_each_member's_sign": {"agree": 3, "disagree": 0}, "on_each_pair's_order": {"agree": 2, "disagree": 0, "too_close_to_tell": 1}, "mean_difference": -0.243, "mean_absolute_difference_as_percent_of_the_mean_size": 0.1, "mean_absolute_difference_in_changes_between_members_as_percent_of_their_mean_size": 11.0}, "PBEsol against r²SCAN": {"on_each_member's_sign": {"agree": 3, "disagree": 0}, "on_each_pair's_order": {"agree": 2, "disagree": 0, "too_close_to_tell": 1}, "mean_difference": -0.28, "mean_absolute_difference_as_percent_of_the_mean_size": 0.1, "mean_absolute_difference_in_changes_between_members_as_percent_of_their_mean_size": 11.9}}}, {"quantity": "shift from free RuO4's Ru bonded to 4 O, in eV", "methods_and_checks": ["Plane-wave PAW DFT in VASP 6.6.1, as the difference of total energies with and without a core hole, corrected on a surface for the hole's periodic images. Each functional takes the same structure, which r²SCAN+rVV10 in our DFT code relaxed, mostly from a learned potential's proposal. Each element's binding energies are tied to one measured line, so the functionals' agreement on their size shows little, and it's their changes between members that test them. The runs have a frozen core, and on our test molecules r²SCAN's 2p shifts of Al, Si, P and S were on average 6 to 7% larger than all-electron PySCF's, by up to 0.6 eV, and some metals' were off by as large a share or more. A small shift whose initial- and final-state parts nearly cancel can be off by a larger one. A member with unlike atoms of an element gives the sort that its note names. Unless the quantity names an element, that atom can be of another element from one member to the next, as the one that binds comes first. Outside metals each face has its own zero, its vacuum level, so a change of binding energy between faces includes that of their potentials, and spectra wouldn't show it as it stands. Members can differ in their site and coverage, and their own records have the known errors."], "members": [{"member": "Mo(110), with half a layer of O in threefold hollows (2×1)", "note": "3d5/2 of Ru in RuO4, bonded to 4 O; counted from free RuO4's Ru bonded to 4 O; its own record has a doubt; its sort is unchecked against measurements", "r²SCAN": -9.2, "RPBE": -8.92, "PBEsol": -8.68}, {"member": "Ru(0001), with a quarter layer of O in hcp hollows (2×2)", "note": "3d5/2 of Ru in RuO4, bonded to 4 O; counted from free RuO4's Ru bonded to 4 O; its own record has a doubt; its sort is unchecked against measurements", "r²SCAN": -9.03, "RPBE": -8.68, "PBEsol": -8.4}, {"member": "Ir(111), with a quarter layer of O in fcc hollows (2×2)", "note": "3d5/2 of Ru in RuO4, bonded to 4 O; counted from free RuO4's Ru bonded to 4 O; its sort is unchecked against measurements", "r²SCAN": -7.49, "RPBE": -7.15, "PBEsol": -6.88}], "agreement": {"margin": 0.1, "all methods": {"on_each_member's_sign": {"agree": 3, "disagree": 0}, "on_each_pair's_order": {"agree": 3, "disagree": 0}}, "RPBE against r²SCAN": {"on_each_member's_sign": {"agree": 3, "disagree": 0}, "on_each_pair's_order": {"agree": 3, "disagree": 0}, "mean_difference": 0.323, "mean_absolute_difference_as_percent_of_the_mean_size": 3.8, "mean_absolute_difference_in_changes_between_members_as_percent_of_their_mean_size": 4.1}, "PBEsol against r²SCAN": {"on_each_member's_sign": {"agree": 3, "disagree": 0}, "on_each_pair's_order": {"agree": 3, "disagree": 0}, "mean_difference": 0.587, "mean_absolute_difference_as_percent_of_the_mean_size": 6.8, "mean_absolute_difference_in_changes_between_members_as_percent_of_their_mean_size": 6.4}}}, {"quantity": "O 1s binding energy from the Fermi level, in eV", "methods_and_checks": ["Plane-wave PAW DFT in VASP 6.6.1, as the difference of total energies with and without a core hole, corrected on a surface for the hole's periodic images. Each functional takes the same structure, which r²SCAN+rVV10 in our DFT code relaxed, mostly from a learned potential's proposal. Each element's binding energies are tied to one measured line, so the functionals' agreement on their size shows little, and it's their changes between members that test them. The runs have a frozen core, and on our test molecules r²SCAN's 2p shifts of Al, Si, P and S were on average 6 to 7% larger than all-electron PySCF's, by up to 0.6 eV, and some metals' were off by as large a share or more. A small shift whose initial- and final-state parts nearly cancel can be off by a larger one. A member with unlike atoms of an element gives the sort that its note names. Unless the quantity names an element, that atom can be of another element from one member to the next, as the one that binds comes first. Outside metals each face has its own zero, its vacuum level, so a change of binding energy between faces includes that of their potentials, and spectra wouldn't show it as it stands. Members can differ in their site and coverage, and their own records have the known errors."], "members": [{"member": "Mo(110), with half a layer of O in threefold hollows (2×1)", "note": "1s of O in RuO4, bonded to Ru, and to 3 Mo of the surface; its own record has a doubt; its sort is unchecked against measurements", "r²SCAN": 530.58, "RPBE": 530.65, "PBEsol": 530.9}, {"member": "Ru(0001), with a quarter layer of O in hcp hollows (2×2)", "note": "1s of O in RuO4, bonded to Ru, and to 3 Ru of the surface; its own record has a doubt; its sort is unchecked against measurements", "r²SCAN": 530.29, "RPBE": 530.41, "PBEsol": 530.68}, {"member": "Ir(111), with a quarter layer of O in fcc hollows (2×2)", "note": "1s of O in RuO4, bonded to Ru, and to Ir of the surface; its sort is unchecked against measurements", "r²SCAN": 529.59, "RPBE": 529.75, "PBEsol": 529.97}], "agreement": {"margin": 0.1, "all methods": {"on_each_member's_sign": {"agree": 3, "disagree": 0}, "on_each_pair's_order": {"agree": 3, "disagree": 0}}, "RPBE against r²SCAN": {"on_each_member's_sign": {"agree": 3, "disagree": 0}, "on_each_pair's_order": {"agree": 3, "disagree": 0}, "mean_difference": 0.117, "mean_absolute_difference_as_percent_of_the_mean_size": 0.0, "mean_absolute_difference_in_changes_between_members_as_percent_of_their_mean_size": 9.1}, "PBEsol against r²SCAN": {"on_each_member's_sign": {"agree": 3, "disagree": 0}, "on_each_pair's_order": {"agree": 3, "disagree": 0}, "mean_difference": 0.363, "mean_absolute_difference_as_percent_of_the_mean_size": 0.1, "mean_absolute_difference_in_changes_between_members_as_percent_of_their_mean_size": 7.1}}}, {"quantity": "shift from free RuO4's O bonded to Ru, in eV", "methods_and_checks": ["Plane-wave PAW DFT in VASP 6.6.1, as the difference of total energies with and without a core hole, corrected on a surface for the hole's periodic images. Each functional takes the same structure, which r²SCAN+rVV10 in our DFT code relaxed, mostly from a learned potential's proposal. Each element's binding energies are tied to one measured line, so the functionals' agreement on their size shows little, and it's their changes between members that test them. The runs have a frozen core, and on our test molecules r²SCAN's 2p shifts of Al, Si, P and S were on average 6 to 7% larger than all-electron PySCF's, by up to 0.6 eV, and some metals' were off by as large a share or more. A small shift whose initial- and final-state parts nearly cancel can be off by a larger one. A member with unlike atoms of an element gives the sort that its note names. Unless the quantity names an element, that atom can be of another element from one member to the next, as the one that binds comes first. Outside metals each face has its own zero, its vacuum level, so a change of binding energy between faces includes that of their potentials, and spectra wouldn't show it as it stands. Members can differ in their site and coverage, and their own records have the known errors."], "members": [{"member": "Mo(110), with half a layer of O in threefold hollows (2×1)", "note": "1s of O in RuO4, bonded to Ru, and to 3 Mo of the surface; counted from free RuO4's O bonded to Ru; its own record has a doubt; its sort is unchecked against measurements", "r²SCAN": -3.65, "RPBE": -3.6, "PBEsol": -3.36}, {"member": "Ru(0001), with a quarter layer of O in hcp hollows (2×2)", "note": "1s of O in RuO4, bonded to Ru, and to 3 Ru of the surface; counted from free RuO4's O bonded to Ru; its own record has a doubt; its sort is unchecked against measurements", "r²SCAN": -3.82, "RPBE": -3.73, "PBEsol": -3.44}, {"member": "Ir(111), with a quarter layer of O in fcc hollows (2×2)", "note": "1s of O in RuO4, bonded to Ru, and to Ir of the surface; counted from free RuO4's O bonded to Ru; its sort is unchecked against measurements", "r²SCAN": -4.01, "RPBE": -3.94, "PBEsol": -3.71}], "agreement": {"margin": 0.1, "all methods": {"on_each_member's_sign": {"agree": 3, "disagree": 0}, "on_each_pair's_order": {"agree": 2, "disagree": 0, "too_close_to_tell": 1}}, "RPBE against r²SCAN": {"on_each_member's_sign": {"agree": 3, "disagree": 0}, "on_each_pair's_order": {"agree": 3, "disagree": 0}, "mean_difference": 0.07, "mean_absolute_difference_as_percent_of_the_mean_size": 1.8, "mean_absolute_difference_in_changes_between_members_as_percent_of_their_mean_size": 11.1}, "PBEsol against r²SCAN": {"on_each_member's_sign": {"agree": 3, "disagree": 0}, "on_each_pair's_order": {"agree": 2, "disagree": 0, "too_close_to_tell": 1}, "mean_difference": 0.323, "mean_absolute_difference_as_percent_of_the_mean_size": 8.4, "mean_absolute_difference_in_changes_between_members_as_percent_of_their_mean_size": 25.0}}}, {"quantity": "shift from the substrate's own line, of a surface atom that the species has changed, in eV", "methods_and_checks": ["Plane-wave PAW DFT in VASP 6.6.1, as the difference of total energies with and without a core hole, corrected on a surface for the hole's periodic images. Each functional takes the same structure, which r²SCAN+rVV10 in our DFT code relaxed, mostly from a learned potential's proposal. Each element's binding energies are tied to one measured line, so the functionals' agreement on their size shows little, and it's their changes between members that test them. The runs have a frozen core, and on our test molecules r²SCAN's 2p shifts of Al, Si, P and S were on average 6 to 7% larger than all-electron PySCF's, by up to 0.6 eV, and some metals' were off by as large a share or more. A small shift whose initial- and final-state parts nearly cancel can be off by a larger one. A member with unlike atoms of an element gives the sort that its note names. Unless the quantity names an element, that atom can be of another element from one member to the next, as the one that binds comes first. Outside metals each face has its own zero, its vacuum level, so a change of binding energy between faces includes that of their potentials, and spectra wouldn't show it as it stands. Members can differ in their site and coverage, and their own records have the known errors."], "members": [{"member": "Mo(110), with half a layer of O in threefold hollows (2×1)", "note": "3d5/2 of surface Mo bonded to O and 10 Mo, and to 2 O of the species; its own record has a doubt; its sort is unchecked against measurements", "r²SCAN": 0.54, "RPBE": 0.49, "PBEsol": 0.5}, {"member": "Ru(0001), with a quarter layer of O in hcp hollows (2×2)", "note": "3d5/2 of surface Ru bonded to O and 9 Ru, and to O of the species; its own record has a doubt; its sort is unchecked against measurements", "r²SCAN": 0.26, "RPBE": 0.24, "PBEsol": 0.24}, {"member": "Ir(111), with a quarter layer of O in fcc hollows (2×2)", "note": "4f7/2 of surface Ir bonded to 9 Ir, and to O of the species; its sort is unchecked against measurements", "r²SCAN": -0.03, "RPBE": -0.03, "PBEsol": -0.02}], "agreement": {"margin": 0.1, "all methods": {"on_each_member's_sign": {"agree": 2, "disagree": 0, "too_close_to_tell": 1}, "on_each_pair's_order": {"agree": 3, "disagree": 0}}, "RPBE against r²SCAN": {"on_each_member's_sign": {"agree": 2, "disagree": 0, "too_close_to_tell": 1}, "on_each_pair's_order": {"agree": 3, "disagree": 0}, "mean_difference": -0.0233, "mean_absolute_difference_as_percent_of_the_mean_size": 8.4, "mean_absolute_difference_in_changes_between_members_as_percent_of_their_mean_size": 8.8}, "PBEsol against r²SCAN": {"on_each_member's_sign": {"agree": 2, "disagree": 0, "too_close_to_tell": 1}, "on_each_pair's_order": {"agree": 3, "disagree": 0}, "mean_difference": -0.0167, "mean_absolute_difference_as_percent_of_the_mean_size": 8.4, "mean_absolute_difference_in_changes_between_members_as_percent_of_their_mean_size": 8.8}}}]}